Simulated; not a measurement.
{"formula": "PbZrO3", "space_group": "Pbam", "property": "point defect", "of": {"defect": "interstitial O"}, "method": {"name": "HSE06 supercell at one k-point, with the atoms relaxed from where r²SCAN left them after a search in PBEsol, and corrected for its size, with r²SCAN's changes of energy in a larger supercell of 160 atoms", "program": "VASP 6.6.1, with our DFT code for the band gap and the permittivities, and pydefect 0.10.1 for the correction", "known_error": "This sort of defect wasn't checked systematically, but donors' levels deeper than 0.1 eV were 0.3 eV from measured ones on average, and anion vacancies' 0.5 eV; those tests had no larger supercell and no relaxation in the hybrid."}, "notes": ["Charges from +2 to −2 were calculated, in a supercell of 80 atoms whose images lie 10.1 Å apart. There, at one mean-value k-point, away from Γ, VASP relaxed 59 defect structures with PBEsol, and then, with r²SCAN, the best at each charge that the defect held. A relaxation stops, often at its first step in the second functional, once it is predicted to gain under 4 meV more in the first or 8 meV in the second, and that gain is counted. One that runs out of steps may have up to 50 meV left. The size correction (after Kumagai and Oba) uses a static permittivity of 45 to 153 by axis.", "Only its likeliest places were calculated, so a lower one may have been missed. Only the nearest neighbours are listed, so longer bonds may be left out.", "In such a compound of Pb, HSE06's gap may be too wide as well as too narrow, and the levels' depths err with it.", "The remaining notes are on the crystal's structure and ground state.", "The gap in r²SCAN is typically 20 to 30% too narrow, by our tests.", "With spin–orbit coupling a gap in r²SCAN is usually too narrow, so it needn't be nearer the real one than the gap without."], "caution": "Some of these results are doubtful; see the notes after them.", "values": {"host_band_gap_eV": 3.89, "stable_charges": [2, 0, -2], "transition_levels": [{"charges": "+2/0", "above_valence_band_eV": 0.56, "below_conduction_band_eV": 3.33}, {"charges": "0/-2", "above_valence_band_eV": 1.52, "below_conduction_band_eV": 2.37}]}, "structure": {"cell": {"a": 5.917, "b": 11.825, "c": 8.221}, "sites": [["Pb", "4g", 0.2027, 0.1302, 0], ["Pb", "4h", 0.1936, 0.1243, 0.5], ["Zr", "8i", 0.2397, 0.3762, 0.2504], ["O", "4e", 0, 0, 0.2964], ["O", "4f", 0, 0.5, 0.269], ["O", "4g", 0.1987, 0.9031, 0], ["O", "4h", 0.2233, 0.8444, 0.5], ["O", "8i", 0.0328, 0.2383, 0.2205]], "relaxed_in": "r²SCAN", "starting_structure": "a measured one from the Crystallography Open Database"}, "ground_state": {"method": "r²SCAN", "program": "our DFT code", "energy_above_hull_meV_per_atom": 34, "magnetic_order": "none"}, "notes_on_the_results": {"notes": ["From another starting structure this defect rearranged the whole cell, so a lower form exists, its energies are upper limits, and its levels may be wrong.", "VASP then relaxed the perfect cell and six of the defect's structures in HSE06, on the same lattice. The perfect cell's atoms moved by up to 0.04 Å, which gained 0.04 eV, and the defect's structures were given the same moves beforehand. The valence-band top is the perfect cell's highest level, moved by r²SCAN's step from its k-point to the true top. The gap of 3.89 eV is HSE06's by our DFT code on r²SCAN's structure, plus the 0.03 eV by which relaxing widened it at the cell's k-point. These values leave out spin–orbit coupling, which narrows the ground state's gap by 0.29 eV.", "With r²SCAN, VASP also relaxed the states that are stable or nearly so in a larger supercell, of 160 atoms whose images lie 14.4 Å apart, and corrected them likewise. That changed their energies by +0.15 eV at +2, +0.05 eV at +1, 0.00 eV at 0, +0.10 eV at −1 and +0.05 eV at −2. HSE06 wasn't run in that cell, and its energies at those charges are given the same changes.", "As the Fermi level rises through the gap, the defect's charge goes from +2 to 0, then −2. (+2/0) lies 0.56 eV above the valence-band top and 3.33 eV below the conduction-band bottom. It takes more than one electron at once (negative U), and there the charge +1 lies 0.66 eV higher. (0/−2) lies 1.52 eV above the valence-band top and 2.37 eV below the conduction-band bottom. It takes more than one electron at once (negative U), and there the charge −1 lies 0.54 eV higher.", "Counting from the valence-band top, the study from r²SCAN's energies, in HSE06's gap of 3.86 eV on r²SCAN's structure, has (+2/0) at 0.66 eV; (0/−2) at 1.36 eV.", "At a charge of −2, it has 2 Zr at 2.14 Å, 2 Pb at 2.28 to 2.38 Å and 3 O at 2.32 to 2.52 Å, and one O atom has moved 0.7 Å away from it. At a charge of 0, it has 1 O at 1.46 Å, and one O atom has moved 0.7 Å away from it. At a charge of +2, it has 1 Pb at 2.05 Å, 2 Zr at 2.13 to 2.25 Å and 1 O at 2.30 Å, and one O atom has moved 1.0 Å away from it.", "The defect's own relaxation in HSE06 gained 0.09 eV at +2, 0.06 eV at +1, 0.06 eV at 0, 0.07 eV at −1 and 0.04 eV at −2.", "At a charge of −2 at least one starting structure didn't settle, or rearranged the whole cell, and is left out.", "The remaining notes are on the crystal's structure and ground state.", "The ground state's band edges weren't searched for again with spin–orbit coupling, so its gap with that may be too wide."]}, "run_times": {"this_property": ["Our DFT code, r²SCAN single point (40 atoms, 16 k-points): 17 s on 4 vCPUs (AMD EPYC).", "Our DFT code, HSE06 single point with band energies (40 atoms, 18 k-points, bands at 5 k-points): 3.3 min on 32 vCPUs (AMD EPYC).", "Our DFT code, r²SCAN single point with band energies (40 atoms, 32 k-points, bands at 4 k-points): 9 s on 16 vCPUs (AMD EPYC).", "Our DFT code, r²SCAN DFPT Γ-point phonons, permittivity and Born charges with their ground state (40 atoms, 16 k-points, further k-points of its own for the field's response): 2.6 min on 16 vCPUs (AMD EPYC).", "Our DFT code, r²SCAN DFPT Γ-point phonons with their ground state (40 atoms, 72 k-points): 5.9 min on 16 vCPUs (AMD EPYC).", "pydefect, finite-size charge corrections, 61 runs: 2 to 6 s each on 4 vCPUs, summing to 2.7 min.", "Its runs, timed or not, include those on the perfect crystal, and the semilocal search for the defect's structures."]}}